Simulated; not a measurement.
{"property": "adsorption energy", "adsorbate": "NH3", "adsorbate_name": "ammonia", "adsorbate_formula": "H3N", "surface": "bare Nb(110)", "series": ["Adsorption of the hydrides of C, N, O and F on bare Nb(110), changing the element", "Adsorption of NHx on bare Nb(110), changing the number of H", "Adsorption of NH3 on the close-packed faces of bare metals, changing the metal"], "definition": "The energy of the slab with one adsorbate, less those of the relaxed clean slab and the free adsorbate, so that a negative one means binding. It has no zero-point, thermal or spin–orbit term.", "method": "Plane-wave PAW DFT, with a dipole correction and Gaussian smearing of 0.2 eV, extrapolated to none. r²SCAN+rVV10 relaxed the slabs at a cutoff of 570 eV with a Γ-centred 3×3 mesh. rev-vdW-DF2, vdW-DF2 and RPBE each relaxed the lowest structure and its references again, with no search of its own (so a looser form may be lower in it) and with the slab scaled to its own lattice, at 510 eV (570 for vdW-DF2). The free adsorbate is in a box, at Γ with 0.01 eV of smearing. The DFT code's cutoffs are the middle of a smooth edge, and its single points have its search for lower electronic states. The slab's runs have no spin.", "slab": "The slab was cut from the bulk crystal, with 4 atomic layers. The lowest 2 are held at the bulk's places. Its cell has 64 Nb, and one adsorbate on one side, which is 0.81 per nm².", "search": "The learned potential PET-MAD with D3 and another learned potential proposed poses from 208 starts and 48 further moves. DFT took a few steps in 6 trials, and went on to relax 2. The search was for the whole molecule, and didn't look for its reactions, whose products may lie much lower. Starts were put in contact, so a barrier may lie between the gas and a structure here.", "known_errors": "Against 16 measured energies of NH₃ and small organic molecules on Cu, Ag, Au and Pt, r²SCAN+rVV10 failed our check. It missed them by 0.22 eV on average (31% of their mean), always binding too strongly, and changes between like cases by 0.22 eV (42%). The other methods' errors in the energies were 11% in rev-vdW-DF2, 34% in vdW-DF2 and 55% in RPBE (4 cases). Against the RPA on its own structures, on Cu, Ru, Mo and TiN, r²SCAN+rVV10 bound molecules more strongly by 0.42 eV on average (44%, in 38 cases), and atoms and radicals by 0.45 eV (12%, in 17). rev-vdW-DF2 did so by 21% and 13%. In 70 random cases, two searches that were at least as thorough as this one differed by over 0.05 eV in five (by up to 1.2 eV, or about 50%), and in a sixth only one of them found a minimum with the molecule whole. So a lower structure is missed in a few per cent or more. In 25 cases, 1.3 to 2 times the area moved the energy by 0.02 eV on average (1%), and 0.19 at most. On ten metallic faces two more held layers moved CO's and O's energies by 0.06 eV on average (2%), and by 0.13 at most.", "adsorption_energy_eV": {"r²SCAN+rVV10": -1.11, "rev-vdW-DF2": -0.99, "vdW-DF2": -0.79, "RPBE": -0.61}, "agreement": "The 4 functionals agree on the sign. They span 0.50 eV, or 45% of r²SCAN+rVV10's value.", "log10_of_the_desorption_rate_per_s": {"about": "Only an estimate, which takes the binding energy for the barrier. Its prefactor of 1e15 per second is assumed, and could be off by two or three powers of ten. Each 0.1 eV of error in the energy is about another, and r²SCAN+rVV10 mostly binds too strongly, so the true rate is probably higher, and may lie outside the range. A reaction may come first.", "150 °C": {"r²SCAN+rVV10": 2, "range_over_the_functionals": [2, 8]}, "300 °C": {"r²SCAN+rVV10": 5, "range_over_the_functionals": [5, 10]}}, "in_r²SCAN+rVV10": {"geometry": {"about": "A bond here is a distance within 0.4 Å of the sum of two covalent radii, or 0.3 Å with H.", "binding": "Its N is bonded to 1 Nb of the surface.", "bonds_to_the_surface": {"adsorbate N (which had bonds to 3 H) to surface Nb": {"ang": [2.33], "bond_index_ICOBI": [0.37]}}, "height_of_its_lowest_N_over_the_outermost_Nb_ang": 2.57, "its_most_changed_bonds_free_and_adsorbed_ang": {"N–H": [[1.013, 1.017], [1.013, 1.016], [1.013, 1.016]]}, "angles_free_and_adsorbed_deg": {"at its bonded N": [[106.4, 106.5, 106.5], [107.8, 107.8, 108.4]]}, "largest_move_in_the_slab_but_for_H_ang": {"Nb": 0.25}, "shortest_distance_to_its_periodic_images_ang": 9.77}, "parts_of_the_energy_eV": {"straining_the_slab": 0.18, "straining_the_adsorbate": 0.01, "joining_the_two_in_those_shapes": -1.3}, "rVV10's_term_within_the_whole_eV": -0.15, "bader_charges_e": {"net_on_the_adsorbate's_atoms": 0.03, "at_its_closest_bonds_before_and_after": {"adsorbate N (which had bonds to 3 H)": [-1.05, -1.18], "surface Nb": [-0.11, 0.23]}}, "dipole_of_the_free_adsorbate_debye": 1.5, "work_function_clean_and_covered_eV": [4.67, 3.96], "d_band_centre_of_the_clean_site_from_the_fermi_level_eV": {"Nb": 0.98}, "vibrations": {"about": "Harmonic and unscaled. The slab is fixed. Modes against the surface are rough, and those under 100 cm⁻¹ aren't listed.", "free_per_cm": [3594, 3594, 3467, 1668, 1667, 1039], "adsorbed_per_cm": [3537, 3527, 3407, 1624, 1619, 1176, 496, 476, 312], "change_of_zero_point_energy_on_adsorption_eV": 0.08}, "structure": {"about": "In Å, from the slab's nearest atom, with z along the outward normal.", "cell_ang": [[11.411, 0.0, 0.0], [-3.804, 10.758, 0.0], [0.0, 0.0, 24.0]], "adsorbate": ["N 0.00 0.00 2.33", "H 0.15 0.94 2.70", "H -0.88 -0.35 2.70", "H 0.74 -0.59 2.68"], "nearest_atoms_of_the_slab": ["Nb 0.00 0.00 0.00", "Nb -2.87 0.01 -0.26", "Nb -0.96 2.70 -0.26", "Nb 0.96 -2.70 -0.26", "Nb 2.86 0.00 -0.26", "Nb 1.89 2.67 -0.29", "Nb -1.89 -2.67 -0.29", "Nb 3.83 -2.71 -0.23", "Nb 0.95 1.34 -2.47", "Nb -0.95 -1.34 -2.47"]}}, "as_the_other_functionals_relaxed_it": {"rev-vdW-DF2": {"lattice_longer_by_percent": 0.0, "bond_from_its_N_to_Nb_ang": 2.35}, "vdW-DF2": {"lattice_longer_by_percent": 2.6, "bond_from_its_N_to_Nb_ang": 2.43}, "RPBE": {"lattice_longer_by_percent": 1.1, "bond_from_its_N_to_Nb_ang": 2.4}}, "orbital_levels_from_the_vacuum_eV": {"about": "An empty level within 1.2 eV of the vacuum is left out.", "r²SCAN+rVV10": {"free_adsorbate": {"highest_filled": -6.49}}}, "runs_below": "They are those on the slab with its adsorbate, and any that ran out of memory. The references' had like inputs, and are left out with their warnings. The first steps were stopped after six on purpose, which the DFT code can call a failure.", "run_times": ["relaxations with a learned potential, and not DFT (68 atoms): 11 s on one shared H100.", "search for poses with the learned potential PET-MAD-S 1.6.0 and D3 (68 atoms): 730 s on 16 vCPUs (AMD EPYC).", "r²SCAN+rVV10 first steps from several poses in the DFT code, 2 runs (68 atoms): 801 to 1,183 s each on 8 vCPUs (AMD EPYC).", "r²SCAN+rVV10 relaxation, 2 runs (68 atoms): 223 to 705 s each on 8 vCPUs (AMD EPYC).", "r²SCAN+rVV10 forces at displaced structures, for vibrations, in the DFT code (68 atoms): 2,959 s on 8 vCPUs (AMD EPYC).", "run in the DFT code that needed more memory: 487 s on 8 vCPUs (AMD EPYC).", "r²SCAN+rVV10 single point (68 atoms): 457 s on 16 vCPUs (AMD EPYC).", "rev-vdW-DF2 relaxation (68 atoms): 605 s on 8 vCPUs (AMD EPYC).", "rev-vdW-DF2 single point (68 atoms): 115 s on 8 vCPUs (AMD EPYC).", "vdW-DF2 relaxation (68 atoms): 872 s on 8 vCPUs (AMD EPYC).", "vdW-DF2 single point (68 atoms): 170 s on 8 vCPUs (AMD EPYC).", "RPBE relaxation (68 atoms): 245 s on 8 vCPUs (AMD EPYC).", "RPBE single point (68 atoms): 143 s on 8 vCPUs (AMD EPYC)."]}